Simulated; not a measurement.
{"formula": "Sr4GaSn", "space_group": "C2/c", "property": "plasma frequency and Fermi velocity", "method": {"name": "r²SCAN", "program": "The DFT code and BoltzTraP2 26.3.1", "known_error": "In our tests on 28 metals, its plasma frequencies missed the measured ones by 13% in the median and were mostly too high, most of all in the magnets Fe and FeSn, at 1.7 and 2.6 times the measured."}, "notes": ["BoltzTraP2 interpolated the bands from 6764 irreducible k-points. The sums over the Fermi surface are at 300 K, without spin–orbit coupling. The plasma frequency is Drude's, unscreened. All electrons are taken to have one mean free path λ, which isn't calculated. Correlations that make electrons heavier are left out."], "caution": "Some of these results are doubtful; see the notes after them.", "values": {"plasma_frequency_eV": 1.94, "rms_fermi_velocity_1e5_m_per_s": 4.68, "resistivity_times_mean_free_path_1e-16_ohm_m2": 79.3, "lowest_plasma_frequency_eV": 0.67, "highest_plasma_frequency_eV": 3.15, "resistivity_times_mean_free_path_along_best_axis_1e-16_ohm_m2": 37.1, "resistivity_times_mean_free_path_along_worst_axis_1e-16_ohm_m2": 239}, "structure": {"cell": {"a": 10.466, "b": 15.04, "c": 7.245, "beta": 121.54}, "sites": [["Sr", "8f", 0.1222, 0.1726, 0.0796], ["Sr", "8f", 0.2029, 0.4448, 0.2696], ["Ga", "4e", 0, 0.0105, 0.25], ["Sn", "4e", 0, 0.6394, 0.25]], "relaxed_in": "r²SCAN", "starting_structure": "a calculated one from the Alexandria database"}, "ground_state": {"method": "r²SCAN", "program": "dft", "energy_above_hull_meV_per_atom": 67, "magnetic_order": "none"}, "notes_on_the_results": {"notes": ["The plasma frequency is 3.15 eV along c, 0.94 normal to the bc plane and 0.67 along b, with a root mean square of 1.94. On their own k-mesh, these sums have 0.27 states per eV and atom at the Fermi level.", "The resistivity times λ is 37.1 × 10⁻¹⁶ Ω m² at 3° from c, 149 at 3° from the normal to the bc plane and 239 along b, with a harmonic mean of 79.3.", "Its free electrons move almost only along one direction. Such a metal often opens a gap by a Peierls distortion, which needs a larger cell or less symmetry than the relaxation allows."]}, "run_times": {"this_property": ["r²SCAN single point with band energies, 13 runs (12 atoms, 90 k-points): from 14 s (bands at 54 k-points) to 2.2 min (bands at 2,441 k-points) on 16 vCPUs, summing to 14 min.", "BoltzTraP2, band interpolation and Boltzmann transport, 5 runs (12 atoms, 6 bands): from 3 s (54 irreducible k-points) to 34 s (2,441 irreducible k-points) on 4 vCPUs (AMD EPYC), summing to 52 s.", "BoltzTraP2, band interpolation and Boltzmann transport (12 atoms, 6 bands, 6,764 irreducible k-points): 1.9 min on 32 vCPUs (Intel Xeon).", "Together these used 4.8 vCPU-hours."]}}